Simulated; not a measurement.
{"material": "amorphous SiO₂/largely crystalline HfO₂ with an oxide layer of 75% Sr and 25% V", "family": "dipole layers between amorphous silica and largely crystalline hafnia", "design": {"dopant": "V", "codopant": "Sr", "share": 75}, "added_cations_1e14_per_cm2": {"Sr": 5.44, "V": 1.81}, "method": "Learned potentials made this structure. NEP89 quenched the two films, and PET-MAD relaxed them, and then, with every mass set to 25 u, melted the middle of the stack at 5000 K, held it at 3200 K for 4.5 ps, cooled it to 1400 K in 9 ps and then to 100 K, and relaxed it. r²SCAN at 500 eV (PAW, Γ point, dipole correction) then relaxed it for up to 12 steps, towards 0.12 eV/Å. Atoms tagged 0 stayed where the potentials put them, and those tagged 2 moved as one body. The undoped stacks' and crystalline oxides' values were calculated beforehand in the DFT code, with the same PAW files. A threshold shift is the vacuum step of a blank, which is the same stack with a layer of HfO₂, less this stack's.", "check_against_measurements": "This method missed its check: for six elements, differences between mean shifts were 0.32 V off, where 0.25 was allowed and predicting no change gives 0.44. That supports a large change's direction, and not its size. The other quantities are unchecked. Measured with Sr alone, in other stacks: the most negative of five caps of unknown dose (Kirsch et al., Applied Physics Letters, 2008), whose shifts were 0.25 to 0.6 V in size (Sivasubramani et al., VLSI Symposium 2007). No measured shift was compared for V.", "limits": "There is no silicon channel, gate metal or fixed charge, and the layer was put at the interface by hand. The potentials have no explicit long-range electrostatics. PET-MAD's energies favour large dipoles more than r²SCAN's do, so it probably exaggerates differences between layers. The slab's free faces can set its gap. The melt's height is fixed by an assumed volume for each oxide, which the added thickness mostly repeats.", "note": "This is one small glass. Its step scatters from glass to glass by 0.6 to 1.2 V, depending on the layer, so only the mean of many is a prediction. A state's shares are as the DFT code divides it among the atoms, and another division would give other shares.", "zero_of_the_shifts": "The blank only adds HfO₂ to HfO₂, which should shift nothing, yet its vacuum step lies 0.26 ± 0.05 V from that of the stack with no layer, for an unknown cause. So the zero of these shifts is unsure by about that much, and those from the blank were mostly more negative than the measured ones.", "threshold_shift_of_all_cells_V": {"mean": -0.966, "standard_error": 0.083, "cells": 128, "mean_from_the_stack_with_no_layer": -0.702}, "r2SCAN": {"vacuum_step_hafnia_less_silica_eV": -1.156, "slab_gap_eV": 2.461, "highest_filled_state_shares": {"Si": 0.0, "O": 0.94, "Hf": 0.06, "V": 0.0, "Sr": 0.0}, "lowest_empty_state_shares": {"Si": 0.0, "O": 0.24, "Hf": 0.04, "V": 0.71, "Sr": 0.0}, "threshold_shift_V": -0.986, "largest_force_left_eV_per_angstrom": 0.062, "dopants": {"Sr": {"effective_coordination_number": 5.23, "oxygen_bond_angstrom": 2.513, "share_of_its_oxygens_on_Si": 0.82, "share_of_its_oxygens_on_Hf": 0.27}, "V": {"effective_coordination_number": 4.08, "oxygen_bond_angstrom": 1.728, "share_of_its_oxygens_on_Si": 0.33, "share_of_its_oxygens_on_Hf": 0.44}}, "Si_O_Si_bridges": 38, "oxygens_on_one_Si": 20, "O_O_bonds": 0}, "structure_from_the_learned_potentials": {"cell_angstrom": [10.5, 10.5, 29.0], "elements": "Si Si O O O Si O Si Si O O Si O O Si O O O O O O Si O O Si Si Si Si O O O Si O O O O Si O Si O O O O O Si O O O Si O O Si O Si O O Si O O O Si O Si O O O O O Si O Si O Hf O Hf O O O O O O O O O Hf Hf Hf Hf O O O O O O O Hf Hf Hf O O O O O Hf Hf O O O O Hf O Hf O O O Hf O Hf Hf O Hf O O Hf O O O O Hf Hf Hf O Hf O O O O O Hf O Hf O O O O V Sr O O Sr O O O O Sr O O Sr O O Sr V Sr", "tags": "1101001110111000010010110100001001100010000000110111110001011111001110111111111111212121212221121122212222212222121221221212122121211121211112221111111111111111111", "positions_angstrom": [[9.611, 4.025, 11.808], [6.739, 8.149, 9.062], [6.332, 1.3, 5.01], [8.078, 7.168, 12.94], [5.314, 8.679, 8.218], [4.929, 1.329, 5.864], [5.866, 6.16, 12.08], [7.319, 3.33, 10.094], [3.115, 0.304, 10.986], [9.841, 3.925, 6.737], [5.876, 4.1, 10.206], [2.331, 6.188, 16.067], [4.263, 4.272, 12.259], [1.359, 10.039, 5.257], [8.41, 9.022, 7.204], [3.289, 8.158, 5.437], [5.456, 6.79, 6.233], [8.042, 4.029, 11.441], [3.045, 9.826, 7.45], [9.927, 9.384, 6.775], [4.166, 6.05, 10.133], [8.284, 3.799, 7.199], [1.954, 3.754, 10.988], [8.495, 10.42, 14.072], [10.483, 0.13, 5.902], [1.468, 5.332, 10.901], [7.74, 1.018, 5.784], [6.879, 6.454, 6.928], [4.402, 2.863, 5.944], [0.426, 1.409, 6.772], [1.88, 1.201, 10.372], [3.821, 6.833, 6.216], [3.861, 0.31, 5.174], [6.379, 6.304, 15.404], [10.236, 2.602, 11.284], [8.003, 7.577, 6.599], [0.567, 2.962, 7.163], [3.082, 6.84, 7.694], [1.052, 2.576, 10.287], [7.867, 2.301, 6.771], [8.279, 9.181, 8.796], [9.19, 0.723, 5.031], [6.716, 6.516, 8.547], [3.444, 5.372, 5.59], [4.472, 10.071, 8.223], [1.948, 3.514, 6.589], [7.84, 5.172, 18.803], [4.154, 10.461, 9.758], [2.856, 9.693, 5.82], [10.323, 5.296, 11.06], [7.235, 1.779, 10.25], [3.258, 5.738, 8.821], [6.77, 8.211, 10.668], [7.692, 2.103, 16.634], [8.104, 3.951, 8.791], [0.556, 2.949, 8.782], [3.469, 4.04, 6.539], [1.744, 5.643, 9.34], [7.447, 10.14, 6.566], [0.36, 7.662, 18.216], [5.276, 5.628, 16.323], [2.69, 9.596, 11.885], [6.716, 7.577, 12.21], [1.998, 6.366, 11.965], [3.98, 4.497, 8.044], [5.157, 0.792, 7.398], [5.92, 8.692, 13.035], [1.578, 6.659, 14.755], [5.064, 5.127, 11.104], [7.414, 4.981, 6.503], [9.391, 0.053, 15.378], [6.314, 1.685, 15.936], [7.44, 6.988, 19.763], [9.334, 7.698, 20.288], [7.485, 1.26, 19.956], [4.166, 8.793, 18.508], [9.265, 2.685, 20.251], [2.64, 5.576, 19.455], [0.676, 10.414, 18.16], [5.756, 4.067, 16.572], [4.122, 3.293, 18.331], [5.718, 5.637, 20.193], [2.351, 9.583, 23.981], [5.751, 8.162, 20.379], [2.349, 2.898, 22.456], [2.105, 3.819, 18.51], [5.849, 8.147, 22.461], [9.525, 9.057, 18.202], [4.099, 6.744, 21.975], [6.155, 2.889, 20.37], [9.351, 9.579, 23.986], [7.599, 9.266, 22.169], [2.349, 1.522, 23.928], [7.72, 8.155, 18.17], [0.238, 0.992, 15.258], [4.101, 0.233, 23.553], [1.653, 0.696, 16.686], [9.293, 3.756, 18.548], [2.35, 6.773, 23.931], [0.6, 9.266, 22.166], [0.602, 6.745, 21.974], [2.797, 7.363, 17.105], [0.599, 4.016, 22.163], [5.85, 2.899, 22.456], [7.601, 0.232, 23.554], [2.347, 4.331, 23.982], [7.598, 6.746, 21.975], [8.554, 0.722, 16.672], [4.098, 1.495, 21.972], [7.6, 5.482, 23.554], [0.602, 1.494, 21.97], [9.35, 2.898, 22.455], [1.525, 5.028, 16.849], [5.851, 4.327, 23.985], [9.152, 0.106, 19.65], [4.099, 5.482, 23.556], [7.601, 1.494, 21.971], [4.438, 2.332, 16.494], [0.6, 5.482, 23.553], [9.35, 6.769, 23.928], [0.629, 1.229, 19.838], [4.1, 4.017, 22.168], [2.495, 7.998, 20.373], [9.35, 8.148, 22.46], [2.403, 0.323, 19.988], [4.103, 9.269, 22.164], [9.35, 1.518, 23.924], [2.384, 2.583, 16.601], [2.351, 8.149, 22.458], [4.169, 6.891, 19.615], [0.601, 0.233, 23.552], [5.83, 0.343, 19.609], [5.931, 4.172, 18.88], [0.409, 2.496, 18.125], [5.849, 9.576, 23.99], [3.758, 0.45, 17.068], [9.35, 4.329, 23.983], [1.93, 2.842, 20.244], [4.135, 10.025, 20.088], [6.176, 2.54, 13.14], [0.848, 6.743, 19.821], [5.851, 1.517, 23.923], [7.6, 4.017, 22.166], [5.847, 6.768, 23.931], [4.705, 8.614, 15.651], [3.559, 8.963, 16.751], [7.326, 4.689, 13.928], [9.721, 4.355, 13.381], [4.079, 1.358, 11.894], [10.462, 7.061, 13.103], [7.425, 2.487, 18.242], [5.146, 6.12, 17.878], [2.219, 9.492, 15.762], [3.874, 2.538, 14.485], [7.123, 8.555, 15.371], [0.181, 4.945, 19.211], [8.71, 3.356, 16.316], [0.513, 3.511, 15.181], [3.816, 5.585, 15.584], [9.593, 9.092, 16.087], [3.487, 7.858, 13.276], [4.548, 2.665, 12.93], [7.043, 0.378, 12.094]]}, "structure_after_r2SCAN": {"cell_angstrom": [10.5, 10.5, 29.0], "elements": "Si Si O O O Si O Si Si O O Si O O Si O O O O O O Si O O Si Si Si Si O O O Si O O O O Si O Si O O O O O Si O O O Si O O Si O Si O O Si O O O Si O Si O O O O O Si O Si O Hf O Hf O O O O O O O O O Hf Hf Hf Hf O O O O O O O Hf Hf Hf O O O O O Hf Hf O O O O Hf O Hf O O O Hf O Hf Hf O Hf O O Hf O O O O Hf Hf Hf O Hf O O O O O Hf O Hf O O O O V Sr O O Sr O O O O Sr O O Sr O O Sr V Sr", "tags": "1101001110111000010010110100001001100010000000110111110001011111001110111111111111212121212221121122212222212222121221221212122121211121211112221111111111111111111", "positions_angstrom": [[9.491, 4.001, 11.717], [6.737, 8.15, 9.049], [6.332, 1.3, 5.01], [7.911, 7.221, 12.986], [5.314, 8.679, 8.218], [4.929, 1.329, 5.864], [5.87, 6.088, 11.977], [7.23, 3.289, 10.02], [3.038, 0.254, 10.955], [9.841, 3.925, 6.737], [5.789, 4.068, 10.097], [1.958, 6.271, 15.945], [4.171, 4.276, 12.167], [1.359, 10.039, 5.257], [8.41, 9.022, 7.204], [3.289, 8.158, 5.437], [5.456, 6.79, 6.233], [7.917, 3.954, 11.39], [3.045, 9.826, 7.45], [9.927, 9.384, 6.775], [4.107, 6.068, 10.115], [8.284, 3.799, 7.199], [1.874, 3.718, 10.978], [8.081, 10.487, 13.942], [10.483, 0.13, 5.902], [1.356, 5.277, 10.821], [7.74, 1.018, 5.784], [6.879, 6.454, 6.928], [4.402, 2.863, 5.944], [0.426, 1.409, 6.772], [1.806, 1.154, 10.354], [3.821, 6.833, 6.216], [3.861, 0.31, 5.174], [5.997, 6.286, 15.215], [10.149, 2.57, 11.251], [8.003, 7.577, 6.599], [0.567, 2.962, 7.163], [3.082, 6.84, 7.694], [0.984, 2.531, 10.284], [7.867, 2.301, 6.771], [8.279, 9.181, 8.796], [9.19, 0.723, 5.031], [6.716, 6.516, 8.547], [3.444, 5.372, 5.59], [4.472, 10.071, 8.223], [1.948, 3.514, 6.589], [7.394, 5.234, 18.672], [4.13, 10.449, 9.758], [2.856, 9.693, 5.82], [10.207, 5.223, 10.9], [7.112, 1.738, 10.13], [3.221, 5.724, 8.805], [6.736, 8.228, 10.651], [7.252, 2.137, 16.484], [8.104, 3.951, 8.791], [0.556, 2.949, 8.782], [3.469, 4.04, 6.539], [1.698, 5.577, 9.271], [7.447, 10.14, 6.566], [-0.069, 7.727, 18.059], [4.889, 5.653, 16.159], [2.591, 9.528, 11.814], [6.582, 7.562, 12.172], [1.84, 6.324, 11.886], [3.98, 4.497, 8.044], [5.157, 0.792, 7.398], [5.664, 8.619, 12.932], [1.26, 6.847, 14.65], [5.015, 5.097, 11.024], [7.414, 4.981, 6.503], [8.988, 0.106, 15.235], [5.861, 1.654, 15.867], [6.966, 7.056, 19.585], [8.865, 7.762, 20.116], [7.024, 1.311, 19.797], [3.743, 8.895, 18.37], [8.807, 2.75, 20.092], [2.178, 5.638, 19.301], [0.231, 10.482, 18.013], [5.335, 4.093, 16.462], [3.672, 3.368, 18.207], [5.227, 5.7, 20.028], [1.872, 9.63, 23.816], [5.28, 8.214, 20.213], [1.869, 2.946, 22.291], [1.66, 3.89, 18.372], [5.369, 8.195, 22.296], [9.091, 9.117, 18.063], [3.62, 6.792, 21.81], [5.703, 2.94, 20.209], [8.871, 9.627, 23.821], [7.119, 9.314, 22.004], [1.869, 1.57, 23.763], [7.285, 8.203, 17.982], [-0.142, 1.001, 15.098], [3.622, 0.281, 23.388], [1.248, 0.698, 16.544], [8.842, 3.816, 18.396], [1.87, 6.821, 23.766], [0.12, 9.314, 22.001], [0.123, 6.793, 21.81], [2.443, 7.39, 17.042], [0.12, 4.064, 21.998], [5.37, 2.947, 22.291], [7.121, 0.28, 23.389], [1.868, 4.379, 23.817], [7.118, 6.794, 21.81], [8.174, 0.798, 16.529], [3.619, 1.543, 21.807], [7.12, 5.53, 23.39], [0.122, 1.542, 21.805], [8.87, 2.946, 22.29], [1.132, 5.097, 16.681], [5.371, 4.375, 23.82], [8.702, 0.162, 19.507], [3.62, 5.53, 23.392], [7.121, 1.542, 21.806], [4.016, 2.36, 16.418], [0.121, 5.53, 23.389], [8.87, 6.817, 23.764], [0.15, 1.299, 19.677], [3.62, 4.064, 22.003], [2.038, 8.066, 20.2], [8.87, 8.196, 22.295], [1.927, 0.397, 19.839], [3.623, 9.317, 22.0], [8.87, 1.566, 23.759], [1.971, 2.594, 16.454], [1.871, 8.197, 22.294], [3.701, 6.961, 19.396], [0.121, 0.281, 23.387], [5.367, 0.404, 19.479], [5.491, 4.238, 18.745], [-0.048, 2.58, 17.945], [5.369, 9.624, 23.825], [3.339, 0.478, 16.95], [8.871, 4.377, 23.818], [1.454, 2.905, 20.085], [3.657, 10.105, 19.966], [5.982, 2.55, 13.159], [0.392, 6.802, 19.665], [5.371, 1.564, 23.758], [7.121, 4.064, 22.001], [5.367, 6.816, 23.766], [4.355, 8.648, 15.544], [3.187, 9.007, 16.624], [7.185, 4.702, 13.886], [9.578, 4.425, 13.262], [3.981, 1.304, 11.887], [10.283, 7.141, 12.899], [7.009, 2.537, 18.087], [4.769, 6.202, 17.697], [1.842, 9.503, 15.641], [3.584, 2.608, 14.381], [6.786, 8.531, 15.262], [-0.274, 5.013, 19.035], [8.227, 3.411, 16.106], [0.125, 3.51, 15.128], [3.424, 5.643, 15.431], [9.19, 9.155, 15.96], [3.315, 7.761, 13.22], [4.368, 2.68, 12.884], [6.663, 0.357, 11.965]]}, "run_times": ["melt and quench of 2 cells with the learned potential PET-MAD, 64 runs (163 atoms): 2,560 to 5,248 s each on 4 vCPUs (AMD EPYC, Intel Xeon).", "r²SCAN relaxation, 128 runs (163 atoms): 107 to 1,574 s each on 16 vCPUs (AMD EPYC, Intel Xeon).", "HSE06 single point, 4 runs (163 atoms): 439 to 1,027 s each on 16 vCPUs (AMD EPYC, Intel Xeon)."]}